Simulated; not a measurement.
{"formula": "BaIrAuSb2", "space_group": "P4/nmm", "property": "Mössbauer parameters", "of": {"nucleus": "197Au"}, "method": {"name": "r²SCAN+rVV10", "program": "dft", "known_error": "Those of linear gold(I) were 11 to 38% too small, and those of square-planar gold(III) up to 1.9 mm/s off, most of all where the measured one is near zero."}, "notes": ["Spin–orbit coupling is left out, which can move the gradients at and beside Ir, Au and Sb. In our tests it moved some heavy elements' by next to nothing, and Bi's in Bi₂Se₃ by over half."], "values": {"sites": {"Au": {"isomer_shift_mm_per_s": null, "quadrupole_splitting_mm_per_s": -1.01, "Vzz_1e21_V_per_m2": -9.57, "asymmetry": 0, "Vzz_axis": "along c"}}}, "structure": {"origin_choice": 2, "cell": {"a": 4.786, "c": 10.625}, "sites": [["Ba", "2c", 0.25, 0.25, 0.2475], ["Ir", "2c", 0.25, 0.25, 0.6087], ["Au", "2a", 0.75, 0.25, 0], ["Sb", "2b", 0.75, 0.25, 0.5], ["Sb", "2c", 0.25, 0.25, 0.8545]], "relaxed_in": "r²SCAN+rVV10", "starting_structure": "a calculated one from the Open Quantum Materials Database"}, "ground_state": {"method": "r²SCAN+rVV10", "program": "dft", "energy_above_hull_meV_per_atom": 63, "magnetic_order": "none"}, "notes_on_the_results": {"notes": ["The parameters are for atoms at rest. Velocities are for the γ ray of 77.3 keV. The splitting has the sign of eQVzz, for the ground level's tabulated quadrupole moment Q of +547 mb (Stone, IAEA, INDC(NDS)-0833, 2021).", "At Au the isomer shift comes out as +1.93 mm/s.", "By Löwdin's projections in the DFT code, Au's d orbitals hold 9.70 electrons, and dxy + dx²−y² − (dxz + dyz)/2 − dz² is +0.02, with z along the axis of Vzz. These counts move charge from anions to cations, so they compare only between sites with like neighbours, and to about 0.03 electron. A positive imbalance makes Vzz more positive, but uneven p orbitals, which aren't counted, often outweigh it.", "The isomer shift is against a source in Pt, from the density at the nucleus by a straight line that is fitted to the measured shifts of 12 sites. It misses those by nearly a fifth of their range, so the shift isn't given as a value.", "The remaining notes are on the crystal's structure and ground state.", "The crystal's relaxation began in space group P2_1/m with 10 atoms in the primitive cell, and ended within 0.03 Å of the higher symmetry of space group P4/nmm."]}, "run_times": {"this_property": ["r²SCAN+rVV10 single point with electric field gradients (10 atoms, 1,584 k-points): 62 s on 16 vCPUs (Intel Xeon).", "r²SCAN+rVV10 single point with electric field gradients on a coarser k-mesh as a check (10 atoms, 770 k-points): 3.5 min on 4 vCPUs (Intel Xeon).", "r²SCAN+rVV10 single point (10 atoms, 384 k-points): 23 s on 16 vCPUs (AMD EPYC).", "Together these used 37 vCPU-minutes."]}}